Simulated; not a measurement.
{"formula": "ZnZrN2", "space_group": "P3m1", "property": "point defect", "of": {"defect": "interstitial N"}, "method": {"name": "r²SCAN supercell at one k-point, searched from several starting structures in PBEsol, relaxed in VASP, given its energies by single points in our DFT code, corrected for its size, and set against HSE06's band edges", "program": "VASP 6.6.1 for the supercells' structures, with our DFT code for their energies, our DFT code for the band edges and the permittivity, and pydefect 0.10.1 for the correction", "known_error": "This sort of defect wasn't checked systematically, but donors' levels deeper than 0.1 eV were 0.4 eV from measured ones on average, and anion vacancies' 0.6 eV; formation energies were 0.5 eV off for Schottky and Frenkel pairs, nearly all in halides, and a like calculation of neutral oxygen vacancies was 0.8 eV off. All those tests but the oxygen vacancies' had VASP's energies for the supercells, and not our DFT code's. The cells weren't relaxed again in our DFT code, which would usually change the energies only slightly. A capture's relaxation and emission peak are more sensitive to that."}, "notes": ["Charges from +3 to −3 were calculated, in a supercell of 72 atoms whose images lie 9.8 Å apart. There, at one mean-value k-point, away from Γ, VASP relaxed 24 defect structures with PBEsol, and then, with r²SCAN, the best at each charge that the defect held. A relaxation stops, often at its first step in the second functional, once it is predicted to gain under 4 meV more in the first or 8 meV in the second, and that gain is counted. One that runs out of steps may have up to 50 meV left. The size correction (after Kumagai and Oba) uses a static permittivity of 14 to 48 by axis.", "The remaining notes are on the crystal's structure and ground state.", "The gap in r²SCAN is typically 20 to 30% too narrow, by our tests."], "caution": "Some of these results are doubtful; see the notes after them.", "structure": {"cell": {"a": 3.279, "c": 5.274}, "sites": [["Zn", "1a", 0, 0, 0], ["Zr", "1b", "1/3", "2/3", 0.4479], ["N", "1a", 0, 0, 0.6332], ["N", "1c", "2/3", "1/3", 0.1898]], "relaxed_in": "r²SCAN", "starting_structure": "a calculated one from the Materials Project"}, "values": {"host_band_gap_eV": 3.21, "stable_charges": null, "transition_levels": [{"charges": "+3/+2", "above_valence_band_eV": null, "below_conduction_band_eV": null}, {"charges": "+2/+1", "above_valence_band_eV": null, "below_conduction_band_eV": null}, {"charges": "+1/-1", "above_valence_band_eV": null, "below_conduction_band_eV": null}, {"charges": "-1/-3", "above_valence_band_eV": 2.98, "below_conduction_band_eV": 0.23}], "formation_energy_with_fermi_level_at_valence_band_top_eV": {"+3": 0.89, "+2": 1.7, "+1": 2.65, "0": null, "-1": 4.74, "-3": 10.69}, "formation_energy_with_fermi_level_in_mid_gap_eV": 3.14, "growth_for_these_energies": {"chemical_potentials_from_elements_at_0_K_eV": {"N": -0.41}, "in_equilibrium_with": ["elemental Zn", "solid Zr₃N₄ from the Materials Project"]}, "unpaired_electrons": {"+3": 0, "+2": 1, "+1": 0, "-1": 0, "-3": 0}}, "ground_state": {"method": "r²SCAN", "program": "our DFT code", "energy_above_hull_meV_per_atom": 0, "magnetic_order": "none"}, "notes_on_the_results": {"notes": ["Aligned by the mean electrostatic potential, HSE06's valence-band top lies 0.52 eV below r²SCAN's, and its conduction-band bottom 0.21 eV above r²SCAN's, whose gap is 2.48 eV with the supercell's settings. Unless it is said below, a deep level stays put while those edges move, so its depth changes by that edge's shift.", "The formation energies and levels are from single points in our DFT code with r²SCAN, at the same k-point, on the structures that VASP relaxed: the perfect cell's and the defect's at charges of +3, +2, +1, 0, −1, −2 and −3, and also as the trapped hole distorts it. The elements' energies are our DFT code's too, as the chemical potentials are. The structures, the spins, the orbitals that decide which states count and the relaxation that follows a capture are VASP's. So are r²SCAN's own gap and band edges above.", "A charge between +1 and −1 may be stable too. The level (−1/−3) takes more than one electron at once (negative U), and there the charge −2 lies 1.03 eV higher.", "At a charge of −3, it has 3 Zn at 2.19 Å, 3 Zr at 2.24 Å and 4 N at 2.34 to 2.60 Å. At a charge of −1, it has 1 N at 1.39 Å. At a charge of +1, it has 1 N at 1.24 Å. At a charge of +2, with one unpaired electron and 57% of the atoms' spin on two N, it has 1 N at 1.21 Å. At a charge of +3, it has 1 N at 1.17 Å.", "By these energies the crystal can't form from N₂ at 1000 K and 1 bar (−1.03 eV for N), so the growth that needs the least of that gas is taken, whether or not it is the best. From its element at 0 K, whatever else that would form, it costs 0.41 eV less.", "That near the conduction-band bottom, and at so high a charge, (−1/−3) may not lie in the gap at all, given the error of the correction for the cell's size. The search stops at a charge of +3, though the defect has more electrons to lose. So a level may be missing, and the formation energy too high where the Fermi level is low.", "With the Fermi level at the valence-band top, the formation energy is 8.75 eV at a charge of −2. By these runs that charge is never stable.", "The charge +2 is stable by only 0.06 eV, which is within this method's error, so it may not be stable at all. Each charge's spin was chosen at a k-point that splits degenerate levels, and in PBEsol unless another came close there, so a higher one may be the true one. Only its likeliest places were calculated, so a lower one may have been missed. Only the nearest neighbours are listed, so longer bonds may be left out. HSE06 often makes so wide a gap too narrow, by a few tenths of an eV or, in the widest, by over 2 eV, so levels may lie further from one edge or both than is given, and one just inside the true gap may be missed. The edges' error also passes into the formation energies of charged states, and of those with a shallow or localised carrier.", "At some charges this defect may be lower with a carrier that traps itself beside it, since such a trap wasn't sought at every charge. So the values that this is likeliest to change aren't given, and the others are for the structures that were found."]}, "run_times": {"this_property": ["Our DFT code, r²SCAN single point, 10 runs: from 5 s (4 atoms, 240 k-points) to 1.9 min (73 atoms, 1 k-point, spin-polarised) on 4 vCPUs, summing to 8.6 min.", "Our DFT code, HSE06 single point with band energies, 2 runs (4 atoms, 240 k-points): 15 s (bands at 1 k-point) and 16 s (bands at 2 k-points) on 16 vCPUs (AMD EPYC).", "Our DFT code, r²SCAN single point with band energies, 2 runs (4 atoms, 450 k-points): 5 s (bands at 4 k-points) and 12 s (bands at 28 k-points) on 4 vCPUs.", "Our DFT code, r²SCAN DFPT Γ-point phonons, permittivity and Born charges with their ground state (4 atoms, 240 k-points, further k-points of its own for the field's response): 20 s on 4 vCPUs (AMD EPYC).", "pydefect, finite-size charge corrections, 37 runs: 2 to 7 s each on 4 vCPUs, summing to 2.0 min.", "Its runs, timed or not, include those on the perfect crystal, and any on an element, but not those behind its hull of competing phases."]}}